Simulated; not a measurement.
{"formula": "CdNpTiO6", "space_group": "P-31c", "property": "magnetic ground state among collinear orders", "method": {"name": "r²SCAN+U (U = 1 eV on Np and 1.4 eV on Ti)", "program": "dft", "known_error": "Our tests don't give its error for the magnetic order of a compound of Np or Pu, and it can choose the wrong order, or give one to a crystal that really has none."}, "notes": ["The moments are spins alone, and a site's is that within a sphere whose radius is about 0.4 of its atom's shortest bond.", "The values with spin–orbit coupling rest on a further run, with no atom moved and the spins started along c. All the others leave it out. A small change in an actinide's spin doesn't show that the coupling matters little.", "The moments on neptunium are the spins alone, without the orbital moment, which opposes the spin and is usually as large or larger. The real moments on neptunium, and their order, may be quite different, or they may vanish."], "caution": "Some of these results are doubtful; see the notes after them.", "values": {"magnetic_order": "ferromagnetic", "kind_of_order_is_decided_in_this_method": false, "net_moment_μB_per_formula_unit": 1.0, "magnetisation_T": 0.099, "site_moments_μB": {"Np": 1.05, "O": -0.05}, "with_spin_orbit": {"sizes_of_spin_moments_μB": {"Np": 0.96}, "net_spin_moment_μB_per_formula_unit": 0.93}, "without_it_on_the_same_k_points": {"sizes_of_spin_moments_μB": {"Np": 1.05}, "net_spin_moment_μB_per_formula_unit": 1.0}, "list_of_orders": [{"order": "parallel spins", "energy_meV_per_magnetic_atom": 0}, {"order": "spins opposed in none of the Np–Np pairs at 5.38 Å and half at 5.62 Å", "energy_meV_per_magnetic_atom": 0.0}, {"order": "spins opposed in none of the Np–Np pairs at 5.38 Å and all at 5.62 Å", "energy_meV_per_magnetic_atom": 0.0}, {"order": "spins opposed in 2/3 of the Np–Np pairs at 5.38 Å and 1/3 at 5.62 Å", "energy_meV_per_magnetic_atom": 0.1}]}, "structure": {"cell": {"a": 5.378, "c": 9.377}, "sites": [["Cd", "2b", 0, 0, 0], ["Np", "2c", "1/3", "2/3", 0.25], ["Ti", "2d", "2/3", "1/3", 0.25], ["O", "12i", 0.0127, 0.3677, 0.6385]], "relaxed_in": "r²SCAN+U (U = 1 eV on Np and 1.4 eV on Ti)", "starting_structure": "a calculated one from the Alexandria database"}, "ground_state": {"method": "r²SCAN+U", "program": "dft", "energy_above_hull_meV_per_atom": 40}, "notes_on_the_results": {"notes": ["By their coarse meshes of k-points, the list's energies can be several meV off.", "The lowest orders that were compared lie within 1 meV per magnetic atom of each other, so in this method the crystal would order only below about 10 K, if at all, unless other pairs of spins couple more strongly.", "The magnetic order is undecided, since the lowest states are too close to rank with confidence. One of them has opposed spins and no net moment, and the values are for another.", "This is the lowest state found from seven collinear starts. The list's distances and energies, per Np, are from rougher runs with fewer k-points, on the structure relaxed from parallel spins. The gap depends on the order: in r²SCAN+U and on the same k-points, another state, with opposed spins and no net moment, has a gap that is 0.12 eV wider. The list leaves out further states, from +0.1 up.", "The electrons with a U may settle in several states, and this is the lowest that a search found in this cell."]}}